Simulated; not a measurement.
{"material": "amorphous SiO₂/largely crystalline HfO₂ with an oxide layer of 50% Be and 50% Zr", "family": "dipole layers between amorphous silica and largely crystalline hafnia", "design": {"dopant": "Zr", "codopant": "Be", "share": 50}, "added_cations_1e14_per_cm2": {"Be": 3.63, "Zr": 3.63}, "method": "Learned potentials made this structure. NEP89 quenched the two films, and PET-MAD relaxed them, and then, with every mass set to 25 u, melted the middle of the stack at 5000 K, held it at 3200 K for 4.5 ps, cooled it to 1400 K in 9 ps and then to 100 K, and relaxed it. r²SCAN at 500 eV (PAW, Γ point, dipole correction) then relaxed it for up to 12 steps, towards 0.12 eV/Å. Atoms tagged 0 stayed where the potentials put them, and those tagged 2 moved as one body. The undoped stacks' and crystalline oxides' values were calculated beforehand in the DFT code, with the same PAW files. A threshold shift is the vacuum step of a blank, which is the same stack with a layer of HfO₂, less this stack's.", "check_against_measurements": "This method missed its check: for six elements, differences between mean shifts were 0.32 V off, where 0.25 was allowed and predicting no change gives 0.44. That supports a large change's direction, and not its size. The other quantities are unchecked. No measured shift was compared for Be. No measured shift was compared for Zr.", "limits": "There is no silicon channel, gate metal or fixed charge, and the layer was put at the interface by hand. The potentials have no explicit long-range electrostatics. PET-MAD's energies favour large dipoles more than r²SCAN's do, so it probably exaggerates differences between layers. The slab's free faces can set its gap. The melt's height is fixed by an assumed volume for each oxide, which the added thickness mostly repeats.", "note": "This is one small glass. Its step scatters from glass to glass by 0.6 to 1.2 V, depending on the layer, so only the mean of many is a prediction. A state's shares are as the DFT code divides it among the atoms, and another division would give other shares.", "zero_of_the_shifts": "The blank only adds HfO₂ to HfO₂, which should shift nothing, yet its vacuum step lies 0.26 ± 0.05 V from that of the stack with no layer, for an unknown cause. So the zero of these shifts is unsure by about that much, and those from the blank were mostly more negative than the measured ones.", "threshold_shift_of_all_cells_V": {"mean": 0.034, "standard_error": 0.067, "cells": 128, "mean_from_the_stack_with_no_layer": 0.299}, "r2SCAN": {"vacuum_step_hafnia_less_silica_eV": -0.701, "slab_gap_eV": 3.727, "highest_filled_state_shares": {"Si": 0.0, "O": 0.95, "Hf": 0.05, "Zr": 0.0, "Be": 0.0}, "lowest_empty_state_shares": {"Si": 0.46, "O": 0.5, "Hf": 0.04, "Zr": 0.01, "Be": 0.0}, "threshold_shift_V": -0.695, "largest_force_left_eV_per_angstrom": 0.451, "dopants": {"Be": {"effective_coordination_number": 3.39, "oxygen_bond_angstrom": 1.614, "share_of_its_oxygens_on_Si": 0.31, "share_of_its_oxygens_on_Hf": 0.77}, "Zr": {"effective_coordination_number": 5.58, "oxygen_bond_angstrom": 2.099, "share_of_its_oxygens_on_Si": 0.2, "share_of_its_oxygens_on_Hf": 0.8}}, "Si_O_Si_bridges": 42, "oxygens_on_one_Si": 11, "O_O_bonds": 0}, "structure_from_the_learned_potentials": {"cell_angstrom": [10.5, 10.5, 28.0], "elements": "Si O O Si O O O O O O O O O O Si O O O O Si O Si O Si O O O Si O O Si O Si Si O O O O O Si O O Si Si Si Si Si O O O O O O Si Si O O O Si Si Si Si O O O O O O Si Si O O O O Hf O O Hf Hf O O Hf O O O O O Hf Hf O O Hf Hf O O Hf O O O O O Hf O O O Hf Hf Hf O O Hf O O O Hf O O O O O O O O Hf O Hf Hf Hf Hf O O O O O O O O Hf Hf Hf Hf O O O O Zr O Zr O O O O O O Zr Be Be O Be O O Be O Zr", "tags": "10011111001101001000000010101101100110010001010000011001001111001111100122122122222111111222112121112121222112121222112211221121211122121222111111111111111111111111", "positions_angstrom": [[6.216, 5.841, 9.532], [6.033, 1.217, 6.22], [3.886, 8.082, 8.536], [1.038, 6.267, 10.448], [4.004, 3.286, 15.078], [1.539, 6.051, 14.406], [10.342, 0.434, 9.673], [7.274, 4.776, 9.983], [4.447, 2.524, 7.946], [1.002, 2.716, 5.183], [3.88, 6.291, 12.901], [7.288, 2.286, 10.887], [8.086, 0.843, 7.906], [1.504, 7.653, 9.697], [3.244, 1.565, 8.476], [6.092, 9.52, 7.752], [0.59, 6.502, 11.96], [9.304, 9.105, 7.955], [6.905, 5.936, 5.948], [1.547, 9.244, 5.787], [5.449, 5.414, 8.199], [9.769, 4.477, 8.416], [0.288, 3.91, 7.315], [2.596, 6.413, 5.91], [6.359, 8.38, 12.048], [10.462, 9.365, 5.508], [8.186, 9.458, 10.25], [6.982, 0.121, 6.922], [5.076, 5.736, 10.679], [2.462, 5.401, 10.638], [2.14, 1.703, 5.798], [8.775, 4.163, 12.033], [2.686, 10.266, 12.939], [4.805, 9.402, 8.723], [7.857, 9.764, 5.854], [9.169, 3.306, 9.348], [1.682, 10.244, 11.637], [8.753, 5.523, 7.725], [1.642, 5.239, 5.312], [3.742, 5.798, 11.452], [5.622, 3.816, 6.047], [9.032, 7.354, 5.891], [8.516, 5.862, 6.161], [6.81, 1.893, 12.406], [4.952, 2.414, 6.396], [7.584, 8.039, 10.865], [9.152, 8.893, 6.319], [4.192, 6.049, 5.89], [2.104, 0.169, 5.246], [2.278, 7.878, 5.205], [9.487, 4.816, 5.3], [2.391, 1.618, 9.89], [0.407, 2.044, 11.712], [5.515, 5.344, 6.563], [2.284, 7.912, 8.287], [5.161, 9.689, 10.244], [2.138, 6.531, 7.465], [2.01, 1.713, 7.434], [8.976, 10.296, 9.012], [1.064, 0.982, 10.695], [0.281, 6.603, 13.569], [8.18, 3.614, 10.623], [3.814, 0.082, 8.314], [1.738, 9.137, 7.39], [0.092, 5.412, 9.502], [8.171, 1.57, 13.224], [6.772, 7.356, 9.591], [5.974, 0.511, 12.344], [5.355, 9.671, 11.818], [0.465, 4.179, 5.725], [3.65, 2.209, 5.448], [3.994, 9.282, 12.614], [7.284, 10.241, 22.751], [2.036, 3.23, 22.768], [9.923, 8.599, 18.358], [2.036, 10.235, 22.756], [4.479, 6.727, 22.817], [2.399, 8.397, 18.64], [5.908, 3.23, 21.276], [9.723, 3.234, 22.814], [7.283, 3.238, 22.744], [0.663, 10.236, 21.284], [9.725, 6.737, 22.808], [6.462, 3.544, 15.61], [9.155, 4.84, 17.203], [6.447, 1.136, 17.164], [3.612, 2.8, 18.675], [2.132, 1.338, 18.708], [5.061, 6.764, 17.424], [2.035, 6.737, 22.766], [4.479, 3.225, 22.812], [0.665, 3.236, 21.293], [2.683, 4.642, 18.767], [0.019, 8.157, 13.903], [10.048, 4.985, 20.999], [5.023, 10.112, 17.568], [2.072, 8.483, 20.804], [4.428, 6.379, 15.373], [0.837, 10.115, 19.18], [1.103, 8.743, 17.017], [7.32, 8.484, 20.799], [5.637, 7.128, 13.95], [10.046, 8.486, 20.993], [1.305, 1.56, 16.908], [2.075, 4.988, 20.811], [8.578, 8.485, 22.381], [3.328, 1.478, 22.389], [7.718, 1.343, 18.703], [1.624, 4.768, 17.061], [7.322, 4.993, 20.795], [2.809, 4.957, 15.424], [4.479, 10.228, 22.815], [6.497, 3.231, 18.833], [9.725, 10.235, 22.807], [8.575, 1.485, 22.378], [7.319, 1.486, 20.793], [8.638, 7.152, 18.852], [6.027, 6.464, 19.19], [10.047, 1.488, 20.994], [4.792, 1.478, 20.993], [0.778, 7.174, 19.138], [3.949, 8.454, 17.151], [4.797, 4.981, 21.002], [3.328, 8.477, 22.39], [3.374, 6.609, 18.78], [8.015, 4.868, 15.414], [8.575, 4.985, 22.381], [0.284, 9.448, 15.29], [5.909, 10.231, 21.282], [6.571, 8.37, 15.068], [4.237, 4.789, 17.298], [2.207, 9.851, 14.461], [2.072, 1.49, 20.805], [4.795, 8.479, 20.999], [8.532, 9.962, 18.922], [7.285, 6.736, 22.76], [3.131, 1.29, 13.218], [0.666, 6.736, 21.29], [5.914, 6.731, 21.287], [3.331, 4.978, 22.395], [0.027, 3.288, 16.871], [9.421, 5.776, 13.942], [6.978, 5.734, 13.746], [1.415, 3.308, 14.918], [9.293, 3.308, 15.201], [7.772, 5.454, 18.668], [9.258, 2.186, 17.938], [2.529, 1.626, 15.108], [6.099, 10.252, 19.277], [9.06, 8.87, 16.413], [1.057, 3.234, 19.104], [8.418, 6.944, 11.633], [3.993, 1.146, 16.564], [6.886, 5.881, 16.827], [5.212, 2.881, 17.174], [5.464, 3.305, 14.428], [7.491, 8.594, 16.287], [0.135, 0.836, 14.554], [7.235, 9.001, 19.092], [5.874, 3.011, 13.036], [6.561, 8.58, 17.585], [8.398, 5.7, 12.638], [3.431, 10.259, 18.849], [9.93, 2.346, 13.471]]}, "structure_after_r2SCAN": {"cell_angstrom": [10.5, 10.5, 28.0], "elements": "Si O O Si O O O O O O O O O O Si O O O O Si O Si O Si O O O Si O O Si O Si Si O O O O O Si O O Si Si Si Si Si O O O O O O Si Si O O O Si Si Si Si O O O O O O Si Si O O O O Hf O O Hf Hf O O Hf O O O O O Hf Hf O O Hf Hf O O Hf O O O O O Hf O O O Hf Hf Hf O O Hf O O O Hf O O O O O O O O Hf O Hf Hf Hf Hf O O O O O O O O Hf Hf Hf Hf O O O O Zr O Zr O O O O O O Zr Be Be O Be O O Be O Zr", "tags": "10011111001101001000000010101101100110010001010000011001001111001111100122122122222111111222112121112121222112121222112211221121211122121222111111111111111111111111", "positions_angstrom": [[6.144, 5.922, 9.544], [6.033, 1.217, 6.22], [3.886, 8.082, 8.536], [1.046, 6.271, 10.382], [3.998, 3.642, 14.89], [1.425, 6.701, 14.348], [10.389, 0.487, 9.598], [7.101, 4.8, 10.086], [4.447, 2.524, 7.946], [1.002, 2.716, 5.183], [3.727, 5.672, 12.958], [7.348, 2.295, 10.909], [8.086, 0.843, 7.906], [1.496, 7.672, 9.675], [3.244, 1.565, 8.476], [6.092, 9.52, 7.752], [0.657, 6.579, 11.882], [9.304, 9.105, 7.955], [6.905, 5.936, 5.948], [1.547, 9.244, 5.787], [5.449, 5.414, 8.199], [9.769, 4.477, 8.416], [0.288, 3.91, 7.315], [2.596, 6.413, 5.91], [6.419, 8.443, 11.862], [10.462, 9.365, 5.508], [8.196, 9.56, 10.18], [6.982, 0.121, 6.922], [4.974, 6.051, 10.69], [2.431, 5.332, 10.503], [2.14, 1.703, 5.798], [8.828, 4.293, 11.942], [2.75, 10.29, 12.845], [4.805, 9.402, 8.723], [7.857, 9.764, 5.854], [9.073, 3.352, 9.314], [1.763, 10.339, 11.528], [8.753, 5.523, 7.725], [1.642, 5.239, 5.312], [3.674, 5.568, 11.424], [5.622, 3.816, 6.047], [9.032, 7.354, 5.891], [8.516, 5.862, 6.161], [6.924, 1.954, 12.462], [4.952, 2.414, 6.396], [7.633, 8.114, 10.698], [9.152, 8.893, 6.319], [4.192, 6.049, 5.89], [2.104, 0.169, 5.246], [2.278, 7.878, 5.205], [9.487, 4.816, 5.3], [2.428, 1.721, 9.876], [0.412, 2.176, 11.573], [5.515, 5.344, 6.563], [2.284, 7.912, 8.287], [5.223, 9.881, 10.192], [2.138, 6.531, 7.465], [2.01, 1.713, 7.434], [9.016, 10.353, 8.964], [1.088, 1.064, 10.634], [0.174, 7.001, 13.392], [8.126, 3.673, 10.603], [3.814, 0.082, 8.314], [1.738, 9.137, 7.39], [0.066, 5.415, 9.487], [8.312, 1.83, 13.275], [6.779, 7.407, 9.468], [6.173, 0.508, 12.449], [5.465, 9.792, 11.75], [0.465, 4.179, 5.725], [3.65, 2.209, 5.448], [4.111, 9.309, 12.53], [7.193, 10.848, 22.403], [1.945, 3.837, 22.42], [9.847, 9.193, 18.033], [1.945, 10.841, 22.408], [4.388, 7.334, 22.469], [2.319, 8.966, 18.309], [5.817, 3.837, 20.928], [9.632, 3.84, 22.466], [7.192, 3.844, 22.396], [0.572, 10.842, 20.936], [9.634, 7.344, 22.46], [6.415, 4.025, 15.394], [9.072, 5.423, 16.986], [6.283, 1.703, 16.826], [3.519, 3.449, 18.449], [2.144, 1.884, 18.35], [4.962, 7.327, 17.068], [1.945, 7.344, 22.418], [4.388, 3.832, 22.464], [0.574, 3.843, 20.945], [2.57, 5.259, 18.391], [-0.277, 8.542, 13.506], [9.957, 5.591, 20.651], [4.925, 10.658, 17.272], [1.981, 9.089, 20.456], [4.317, 6.95, 15.031], [0.769, 10.725, 18.82], [1.028, 9.3, 16.713], [7.229, 9.091, 20.451], [5.689, 7.432, 13.67], [9.956, 9.093, 20.645], [1.218, 2.253, 16.603], [1.984, 5.594, 20.463], [8.487, 9.092, 22.033], [3.237, 2.084, 22.041], [7.549, 1.903, 18.395], [1.596, 5.188, 16.629], [7.231, 5.599, 20.447], [2.825, 5.456, 14.967], [4.388, 10.834, 22.467], [6.35, 3.792, 18.549], [9.634, 10.842, 22.459], [8.484, 2.092, 22.03], [7.228, 2.092, 20.445], [8.518, 7.782, 18.533], [5.92, 7.092, 18.845], [9.956, 2.095, 20.646], [4.701, 2.085, 20.645], [0.695, 7.736, 18.803], [3.866, 9.029, 16.806], [4.706, 5.588, 20.654], [3.237, 9.084, 22.042], [3.291, 7.185, 18.417], [7.98, 5.278, 15.212], [8.484, 5.591, 22.033], [0.238, 9.796, 14.917], [5.818, 10.838, 20.934], [6.661, 8.624, 14.714], [4.147, 5.362, 16.927], [2.14, 9.72, 14.206], [1.981, 2.096, 20.457], [4.704, 9.085, 20.651], [8.437, 10.55, 18.542], [7.194, 7.343, 22.412], [3.248, 1.288, 13.181], [0.575, 7.342, 20.942], [5.823, 7.338, 20.939], [3.24, 5.585, 22.047], [-0.085, 3.86, 16.834], [9.381, 6.078, 13.759], [6.958, 5.96, 13.435], [1.493, 3.764, 14.15], [9.347, 3.736, 15.065], [7.661, 6.078, 18.37], [9.12, 2.803, 17.84], [2.43, 2.131, 14.815], [6.025, 10.805, 18.939], [9.011, 9.319, 16.089], [0.948, 3.857, 18.78], [8.532, 7.034, 11.391], [3.735, 1.686, 16.489], [6.797, 6.412, 16.5], [5.05, 3.435, 16.931], [5.457, 3.64, 14.233], [7.48, 8.978, 15.97], [0.398, 1.229, 14.32], [7.177, 9.557, 18.735], [5.882, 3.059, 12.939], [6.489, 9.16, 17.203], [8.385, 5.884, 12.46], [3.377, 10.774, 18.612], [10.057, 2.802, 13.321]]}, "run_times": ["melt and quench of 2 cells with the learned potential PET-MAD, 64 runs (164 atoms): 2,131 to 5,766 s each on 4 vCPUs (AMD EPYC, Intel Xeon).", "r²SCAN relaxation, 128 runs (164 atoms): 101 to 643 s each on 16 vCPUs (AMD EPYC, Intel Xeon).", "HSE06 single point, 4 runs (164 atoms): 531 to 794 s each on 16 vCPUs (AMD EPYC, Intel Xeon)."]}